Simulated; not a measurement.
{"formula": "SiS2", "space_group": "Ibam", "property": "relaxed structure and ground state", "method": {"name": "MS2", "program": "VASP 6.6.1", "in_general": "The crystal is relaxed with density functional theory in VASP, a plane-wave PAW code, using MS2, a meta-GGA functional, with spin. DFT starts from a learned potential's guess (PET-MAD or PET-OMat) where that lies near the starting structure, and from the starting structure too where the guess goes far. A few collinear magnetic orders are tried wherever a moment survives, and the relaxation keeps the starting symmetry unless such an order lowers it. All this is at 0 K, for perfectly ordered crystals, without zero-point energy, spin–orbit coupling, a Hubbard U or long-range dispersion forces. VASP gives the energies, forces and stresses, and our own optimiser moves the atoms and the cell, with the stress corrected for the finite cutoff. In our tests, runs on one structure settled in states up to 0.17 eV per atom apart, and volumes were up to 8% too small."}, "structure": {"cell": {"a": 6.033, "b": 10.123, "c": 5.588}, "sites": [["Si", "4a", 0, 0, 0.25], ["S", "8j", 0.19, 0.1115, 0]], "relaxed_in": "MS2", "starting_structure": "a measured one from the Crystallography Open Database", "before_relaxation": {"space_group": "Ibam", "cell": {"a": 5.6, "b": 9.55, "c": 5.53}, "sites": [["Si", "4a", 0, 0, 0.25], ["S", "8j", 0.208, 0.119, 0]]}}, "values": {"volume_Å3_per_atom": 28.44, "density_g_per_cm3": 1.79, "formation_energy_eV_per_atom": -0.729, "band_gap_eV": 3.61, "least_direct_gap_eV": 3.92, "magnetic_order": "none"}, "measured": ["Measured at an unlisted temperature: a = 5.600 Å, b = 9.550 Å and c = 5.530 Å (Zintl and Loosen, Zeitschrift für Physikalische Chemie, 1935; COD 1010272). Cells that old were often given in kX units, and so may be 0.2% too short. The relaxed volume is 15.4% larger. In the measured cell, the relaxed fractional coordinates put every atom within 0.13 Å of its measured place."], "notes_on_the_results": {"notes": ["Relaxed SiS₂: space group Ibam, 6 atoms in the primitive cell, 28.44 Å³ per atom, 1.79 g/cm³", "Neighbours: Si has 4 S at 2.13 Å [SiS₄ tetrahedron, angles 98 to 116°]. S has 2 Si at 2.13 Å (82° apart). The shortest Si–Si distance is 2.79 Å.", "The strongest bonds, judged by their lengths, form chains, and the shortest contact between those is S–S at 4.02 Å.", "Formation energy: −0.729 eV per atom, from Si (space group Fd-3m) and orthorhombic S₈ (space group Fddd).", "Magnetism: no moments survive from a start with parallel spins.", "Band gap (MS2): 3.61 eV, indirect, from a point near k = (0.57, 0, 0) to a point near k = (0, 1, 0.27). The least direct gap is 3.92 eV, at a point near k = (0, 1, 0.13). Here k is in the reciprocal axes of the conventional cell."]}, "run_times": {"this_calculation": ["VASP, MS2 single point (6 atoms, 32 k-points, spin-polarised, light settings): 44 s on 4 vCPUs (Intel Xeon).", "The learned potential PET-OMat, finite-difference Hessian to precondition DFT's relaxation, 2 runs (6 atoms): 7 to 12 s each on 4 vCPUs.", "VASP, MS2 relaxation, 2 runs (6 atoms): 85 s (32 k-points, 4 steps) and 1.9 min (128 k-points, 3 steps) on 4 vCPUs.", "VASP, MS2 single point with band energies (6 atoms, 72 k-points, bands at 138 k-points): 2.9 min on 4 vCPUs (AMD EPYC).", "Together these used 29 vCPU-minutes."]}}